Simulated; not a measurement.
{"formula": "Na2CeGeTe4", "space_group": "P2/m", "property": "band gap", "method": {"name": "HSE06, without phonons or spin–orbit coupling, but for the values that name the coupling", "program": "dft", "known_error": "In our three tests on gaps that end in an empty f level, HSE06 without spin–orbit coupling lay 0 to 1.1 eV above the measured optical gap."}, "notes": ["The change that spin–orbit coupling makes to the gap is from HSE06 made self-consistent with it.", "Coordinates of k are in the reciprocal axes of the conventional cell.", "The remaining notes are on the crystal's structure and ground state.", "r²SCAN leaves the 4f electron of trivalent Ce at the Fermi level, which can make an insulator a metal. A partly filled 4f shell has several states in r²SCAN, and a calculation can end in one that is up to 0.1 eV per atom above the lowest."], "caution": "The crystal's structure or ground state is in some doubt; see the notes after the results.", "values": {"band_gap_eV": 0.81, "gap_type": "indirect, but nearly direct", "valence_top_at": "zone-boundary point k = (0, 0.5, 0)", "conduction_bottom_at": "zone-boundary point k = (0.5, 0.5, 0)", "least_direct_gap_eV": 0.84, "least_direct_gap_at": "zone-boundary point k = (0, 0.5, 0)", "band_gap_with_spin_orbit_eV": 0.67, "least_direct_gap_with_spin_orbit_eV": 0.7}, "structure": {"cell": {"a": 7.656, "b": 4.414, "c": 7.688, "beta": 108.82}, "sites": [["Na", "1a", 0, 0, 0], ["Na", "1e", 0.5, 0.5, 0], ["Ce", "1f", 0, 0.5, 0.5], ["Ge", "1g", 0.5, 0, 0.5], ["Te", "2m", 0.2514, 0, 0.7322], ["Te", "2n", 0.2615, 0.5, 0.2745]], "relaxed_in": "r²SCAN+rVV10", "starting_structure": "a calculated one from the Alexandria database"}, "ground_state": {"method": "r²SCAN+rVV10", "program": "dft", "energy_above_hull_meV_per_atom": 83, "band_gap_eV": 0.36, "band_gap_with_spin_orbit_eV": 0.26, "magnetic_order": "none"}, "notes_on_the_results": {"notes": ["The coupling changes the ground state's gap by at most a third, and on average narrows its direct gaps by under a third of the least one, so the bands are taken not to be inverted by it.", "The remaining notes are on the crystal's structure and ground state.", "Its Ce comes out tetravalent, with no moment, which is doubtful in a compound without N, O, F or Cl: in our tests Ce was trivalent in all 30 such compounds that had a gap and a measured structure, though most of their formulas ask for that. So the real crystal, if it exists, may have moments on Ce, and then a narrower gap or none, whatever the method's usual error."]}, "run_times": {"this_property": ["HSE06 single point with band energies, 3 runs (8 atoms): from 1.9 min (45 k-points, bands at 9 k-points) to 5.4 min (54 k-points, bands at 8 k-points) on 16 vCPUs (Intel Xeon), summing to 11 min.", "HSE06 single point, 3 runs (8 atoms): from 46 s (30 k-points) to 88 s (54 k-points) on 16 vCPUs (Intel Xeon), summing to 3.3 min.", "HSE06+SOC single point with band energies, 2 runs (8 atoms, 45 k-points): 14 min (bands at 3 k-points) and 18 min (bands at 7 k-points) on 16 vCPUs (Intel Xeon).", "Together these used 12 vCPU-hours."]}}